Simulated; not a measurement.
{"formula": "NaTl3Pu2Se6", "space_group": "C2/m", "property": "orbital make-up of the electronic states", "method": {"name": "r²SCAN+rVV10, with Löwdin's projections of the states", "program": "our DFT code", "known_error": "In our tests on 61 crystals, our DFT code and VASP agreed within 0.05 eV on a centre and 1 point on a share nine times in ten, but another choice of orbitals often changes a share by 10 to 60% of itself, and typically moves a centre by 0.1 eV, or by 0.3 for an early metal's d and 0.7 for a metal's p."}, "notes": ["Our DFT code projects the states on free atoms' orbitals, made orthogonal by Löwdin's method, and our own script averages over energy, so counts and shares are approximate.", "A shell's centre is the mean energy of the middle 80% of its filled states, over all its element's atoms, and its marks are the means around their 10% and 90% points. Its count includes its share of the bonds, so a formally empty shell has one too.", "Energies are from the valence-band top, and states are counted down to −12 eV, or −17 for Tl 6s, Tl 6p, Pu 6d and Se 4p. A shell may have gaps between its marks, so its centre is a mean and needn't be a level. Weight in a distant band can pull a mark far out, and the centre too.", "In reality the 5f states of Pu are much changed by spin–orbit coupling and by correlation, which are left out, so their figures are only a rough guide.", "The shares of the highest filled and the lowest empty state are means over any states that are degenerate with them. Those within 0.3 eV can differ, since a flatter band nearby can outweigh that state.", "The rest of the states lies in shells that aren't named, such as most elements' outer s, or in no orbital, as between the atoms. Most metals' empty p shells aren't projected on, so their neighbours' counts and shares take in part of that weight.", "The d shell of Pu is wide enough to take in part of the neighbours' states, so its weight in the filled states can be too high.", "These states are calculated without spin–orbit coupling, which would split Se 4p and Tl 6p.", "The remaining notes are on the crystal's structure and ground state.", "A partly filled 5f shell has several states in r²SCAN, and a calculation can end in one that is up to 0.1 eV per atom above the lowest, with another gap and another ranking of the magnetic orders.", "r²SCAN puts the filled 5f levels of plutonium too high and the empty ones too low, so the real gap may be much wider than r²SCAN's.", "r²SCAN+rVV10 can choose the wrong magnetic order, or give one to a crystal that really has none."], "caution": "The crystal's structure or ground state is in some doubt; see the notes after the results.", "values": {"filled_shells": {"Tl 6s": {"electrons_per_atom": 1.9, "centre_eV": -4.17, "lower_mark_eV": -5.6, "upper_mark_eV": -0.7}, "Tl 6p": {"electrons_per_atom": 0.9, "centre_eV": null, "lower_mark_eV": null, "upper_mark_eV": -1.2}, "Pu 6d": {"electrons_per_atom": 2.4, "centre_eV": null, "lower_mark_eV": null, "upper_mark_eV": -1.1}, "Pu 5f": {"electrons_per_atom": 5.1, "centre_eV": -1.37, "lower_mark_eV": -2.2, "upper_mark_eV": -0.4}, "Se 4p": {"electrons_per_atom": 4.4, "centre_eV": -1.87, "lower_mark_eV": -3.6, "upper_mark_eV": -0.6}}, "shares_within_0.3_eV_of_the_valence_band_top_percent": {"Pu 5f": 43, "Se 4p": 41, "Tl 6s": 10, "Pu 6d": 3, "Tl 6p": 1, "the rest": 2}, "shares_within_0.3_eV_of_the_conduction_band_bottom_percent": {"Pu 5f": 84, "Se 4p": 11, "Pu 6d": 2, "Tl 6p": 1, "Tl 6s": 1, "the rest": 1}, "shares_of_the_highest_filled_state_percent": {"Pu 5f": 67, "Se 4p": 22, "Tl 6s": 8, "the rest": 2}, "shares_of_the_lowest_empty_state_percent": {"Pu 5f": 94, "Se 4p": 3, "Tl 6p": 1, "Pu 6d": 1, "the rest": 1}}, "structure": {"cell": {"a": 7.29, "b": 12.547, "c": 7.914, "beta": 107.41}, "sites": [["Na", "2a", 0, 0, 0], ["Tl", "2d", 0, 0.5, 0.5], ["Tl", "4h", 0, 0.1579, 0.5], ["Pu", "4g", 0, 0.3318, 0], ["Se", "4i", 0.2873, 0, 0.7995], ["Se", "8j", 0.2494, 0.1783, 0.2138]], "relaxed_in": "r²SCAN+rVV10", "starting_structure": "a calculated one from the Alexandria database"}, "ground_state": {"method": "r²SCAN+rVV10", "program": "our DFT code", "energy_above_hull_meV_per_atom": 7, "magnetic_order": "antiferromagnetic", "kind_of_order_is_decided_in_this_method": false}, "notes_on_the_results": {"notes": ["Part of Tl 6p lies far down, among the s bands, which pull its lower mark down to −12.0 eV, and can pull its centre too, which comes out at −3.81 eV, so neither is given as a value.", "Part of Pu 6d lies far down, among the s bands, which pull its lower mark down to −12.2 eV, and can pull its centre too, which comes out at −4.00 eV, so neither is given as a value.", "The remaining notes are on the crystal's structure and ground state.", "The ground state's moments on plutonium are the spins alone, without the orbital moments that spin–orbit coupling brings. The real moments on plutonium, and their order, may be quite different, or they may vanish.", "In its magnetic order, a distortion strains the crystal by up to 1.0% and shifts atoms by up to 0.01 Å, which is averaged out in the structure that is given.", "The ground state's band edges weren't searched for again with spin–orbit coupling, so its gap with that may be too wide."]}, "run_times": {"this_property": ["Our DFT code, r²SCAN+rVV10 single point with density of states (24 atoms, 75 k-points, 320-point k-mesh for the density of states, spin-polarised): 21 min on 16 vCPUs (Intel Xeon)."]}}